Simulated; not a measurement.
{"formula": "NdSF", "space_group": "P4/nmm", "property": "point defect", "of": {"defect": "S vacancy"}, "method": {"name": "DD-RSH-CAM supercell at one k-point, with the atoms held where r²SCAN left them after a search in PBEsol, and corrected for its size", "program": "VASP 6.6.1, with our DFT code for the band gap and the permittivities, and pydefect 0.10.1 for the correction", "known_error": "Seven anion vacancies' levels were 0.2 eV from measured ones on average."}, "notes": ["Charges from +2 to 0 were calculated, in a supercell of 48 atoms whose images lie 10.5 Å apart. There, at one mean-value k-point, away from Γ, VASP relaxed five defect structures with PBEsol, and then, with r²SCAN, the best at each charge that the defect held. A relaxation stops, often at its first step in the second functional, once it is predicted to gain under 4 meV more in the first or 8 meV in the second, and that gain is counted. One that runs out of steps may have up to 50 meV left. The size correction (after Kumagai and Oba) uses a static permittivity of 13.6 to 15.6 by axis.", "In our tests on seven alkali halides, DD-RSH-CAM's gap was within 0.45 eV of the measured one in five, and 0.8 and 1.3 eV too wide in the two fluorides. So this gap may be too wide, and levels may lie nearer one edge or both than is given.", "The remaining notes are on the crystal's structure and ground state.", "Nd is calculated as trivalent, with its 4f electrons held in the core, so their moment and levels are left out. Its PAW file is pslibrary's, regenerated with an added f projector that was set by agreement with VASP.", "The gap in r²SCAN is typically 20 to 30% too narrow, by our tests."], "caution": "Some of these results are doubtful; see the notes after them.", "structure": {"origin_choice": 2, "cell": {"a": 3.946, "c": 6.935}, "sites": [["Nd", "2c", 0.25, 0.25, 0.2281], ["S", "2c", 0.25, 0.25, 0.6487], ["F", "2a", 0.75, 0.25, 0]], "relaxed_in": "r²SCAN", "starting_structure": "a measured one from the Crystallography Open Database"}, "values": {"host_band_gap_eV": 2.64, "stable_charges": [2, 1, 0], "further_charges_may_be_stable": true, "transition_levels": [{"charges": "+2/+1", "above_valence_band_eV": 2.5, "below_conduction_band_eV": 0.14}, {"charges": "+1/0", "above_valence_band_eV": null, "below_conduction_band_eV": null}]}, "ground_state": {"method": "r²SCAN", "program": "our DFT code", "energy_above_hull_meV_per_atom": 0, "magnetic_order_without_4f_moments": "none"}, "notes_on_the_results": {"notes": ["VASP then ran DD-RSH-CAM on three of the defect's structures and on the perfect cell, with the atoms held. Those are the states that were stable in r²SCAN or might become so, and the hybrid hasn't tested any other charge. The valence-band top is the perfect cell's highest level, moved by r²SCAN's step from its k-point to the true top, and the gap of 2.6 eV is DD-RSH-CAM's by our DFT code. The 4f electrons of Nd are held in the core, so any band edge, level or trapping that they would bring is left out. DD-RSH-CAM's share of exact exchange falls from 100% at short range to 19% at long range, which is the inverse of the crystal's electronic permittivity, and is half way between at 0.4 Å.", "As the Fermi level rises through the gap, the defect's charge goes from +2 to +1, then 0. (+2/+1) lies 2.50 eV above the valence-band top and 0.14 eV below the conduction-band bottom. (+1/0) isn't settled: at a charge of 0, a further electron may well be held like the one before it, but this method can't show by how much. It isn't known whether the defect can turn negative.", "Counting from the valence-band top, the study from r²SCAN's energies, in HSE06's gap of 2.2 eV, has (+2/+1) at 1.97 eV; (+1/0) not settled. That puts (+2/+1) 0.18 eV below HSE06's conduction-band bottom.", "At a charge of +2, its 5 nearest Nd (at first 2.92 Å away) move about 0.15 Å outwards, its 4 nearest F (at first 3.14 Å away) move about 0.2 Å inwards, and its 4 nearest S (at first 3.47 Å away) move about 0.15 Å inwards. At a charge of +1, with one unpaired electron and 83% of the atoms' spin on five Nd, its 5 nearest Nd (at first 2.92 Å away) move about 0.05 Å outwards, its 4 nearest F (at first 3.14 Å away) move about 0.1 Å inwards, and its 4 nearest S (at first 3.47 Å away) move about 0.1 Å inwards.", "These further numbers aren't settled. By DD-RSH-CAM's own states, at +2, +1 and 0, (+1/0) lies 0.40 eV inside the conduction band."]}, "run_times": {"this_property": ["Our DFT code, r²SCAN DFPT permittivity and Born charges with their ground state (6 atoms, 128 k-points, 128-point k-mesh for the field's response in a reduced basis, 1,008-point k-mesh for the sum of the electric susceptibility): 97 s on 4 vCPUs (AMD EPYC).", "Our DFT code, RPA@r²SCAN dielectric matrix at one q-point with its ground state (6 atoms, 4 k-points, 969 empty bands, 150 eV screening cutoff): 4 s on 16 vCPUs (AMD EPYC).", "Our DFT code, DD-RSH-CAM single point (6 atoms, 108 k-points): 30 s on 16 vCPUs (Intel Xeon).", "Our DFT code, DD-RSH-CAM's screened stand-in single point with band energies (6 atoms, 108 k-points, bands at 2 k-points): 18 s on 16 vCPUs (AMD EPYC).", "Our DFT code, r²SCAN single point (6 atoms, 96 k-points): 5 s on 4 vCPUs (Intel Xeon).", "Our DFT code, HSE06 single point with band energies (6 atoms, 108 k-points, bands at 2 k-points): 45 s on 16 vCPUs (Intel Xeon).", "Our DFT code, r²SCAN single point with band energies (6 atoms, 216 k-points, bands at 4 k-points): 6 s on 4 vCPUs (Intel Xeon).", "Our DFT code, r²SCAN DFPT Γ-point phonons, permittivity and Born charges with their ground state (6 atoms, 128 k-points, 128-point k-mesh for the field's response in a reduced basis, 1,008-point k-mesh for the sum of the electric susceptibility): 4.0 min on 4 vCPUs (Intel Xeon).", "pydefect, finite-size charge corrections, 7 runs: 1 to 4 s each on 4 vCPUs, summing to 19 s.", "Its runs, timed or not, include those on the perfect crystal, and the semilocal search for the defect's structures."]}}